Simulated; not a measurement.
{"formula": "Fr2ZnSe2", "space_group": "Ibam", "property": "refractive index and optical absorption", "method": {"name": "r²SCAN+rVV10 by independent particles, moved to HSE06's gap, without excitons, local fields, phonons or spin–orbit coupling", "program": "dft", "known_error": "In our tests on 54 crystals with direct gaps over 1.2 eV, it missed the refractive index measured below the gap by 3% on average, while Abbe numbers were about a quarter too high, and absorption near the edge was often only half the measured."}, "notes": ["The onsets share the error of HSE06's gap. In our tests on 150 semiconductors to which it gave 1 to 4 eV, HSE06 missed the measured gap by 0.3 eV on average, and was up to about 1 eV too narrow in ionic ones.", "The remaining notes are on the crystal's structure and ground state.", "Nearly all the compounds of Fr from which the hull is built are copies of like elements' compounds, so a missing competing phase is likelier than usual.", "The gap in r²SCAN+rVV10 is typically 20 to 30% too narrow, by our tests."], "caution": "Some of these results are doubtful; see the notes after them.", "values": {"refractive_index_at_long_wavelengths": 2.14, "electronic_permittivity": 4.57, "refractive_index_at_589_nm": 2.25, "refractive_index_at_589_nm_by_polarisation": {"along a": 2.22, "along b": 2.22, "along c": 2.32}, "birefringence_at_long_wavelengths": 0.086, "birefringence_at_589_nm": 0.096, "abbe_number": 12, "onset_of_direct_absorption_at_1_per_μm_eV": 2.9, "onset_above_band_gap_eV": 0.18, "onset_of_direct_absorption_at_10_per_μm_eV": 3.86, "direct_absorption_at_589_nm_per_μm": 0, "efficiency_of_an_ideal_solar_cell_0.5_μm_thick_by_direct_absorption_percent": 5.4}, "structure": {"cell": {"a": 7.497, "b": 14.561, "c": 6.671}, "sites": [["Fr", "8j", 0.1693, 0.351, 0], ["Zn", "4a", 0, 0, 0.25], ["Se", "8j", 0.1721, 0.0929, 0]], "relaxed_in": "r²SCAN+rVV10", "starting_structure": "a guess, made by putting other elements into another crystal's structure, with its cell estimated from like compounds, by learned potentials and a fit to DFT's volumes"}, "ground_state": {"method": "r²SCAN+rVV10", "program": "dft", "energy_above_hull_meV_per_atom": 0, "magnetic_order": "none"}, "notes_on_the_results": {"notes": ["Every transition is moved up by 0.46 eV, which makes the least direct gap 2.85 eV, as in HSE06. The band gap in HSE06 is 2.72 eV, and without phonons nothing is absorbed between the two.", "The transition across r²SCAN+rVV10's least direct gap, at Γ, is allowed: its Kane energy 2|p|²/m is 2.44 eV, as a mean over polarisations (7.3 along a, 0.00 along b and 0.00 along c). Another strong transition lies only 0.09 eV higher, and isn't counted.", "Some polarisation reaches 1 per μm at 2.86 eV, and at 2.99 eV all of them do, a spread of 0.13 eV. By axis, it is first reached at 2.86 eV along a, 2.91 eV along b and 2.99 eV along c.", "Up to 10 eV, the mean ε₂, smoothed by 0.1 eV, has a peak of 7.0 at 5.7 eV.", "Sunlight (AM1.5G) offers 3.8 mA/cm² above the band gap of 2.72 eV, of which a film 500 nm thick on a mirror, with no reflection at its front, absorbs 2.5 by direct transitions. With only the radiative loss of a perfect absorber with that gap, a film's efficiency would be 5.4%.", "Spin–orbit coupling, which is left out, narrows the least direct gap by 0.16 eV, and may move the onsets by as much. The Abbe number would be lower, with the edge so near to blue light."]}, "run_times": {"this_property": ["HSE06 single point with band energies (10 atoms, 32 k-points, bands at 5 k-points): 35 s on 32 vCPUs (Intel Xeon).", "r²SCAN+rVV10 single point with independent-particle optics, 2 runs (10 atoms, 48 k-points): 2.2 min (1 k-point for the optics, 22 empty bands) and 14 min (62 empty bands, k·p interpolation between the k-points) on 4 vCPUs (Intel Xeon).", "Together these used 83 vCPU-minutes."]}}